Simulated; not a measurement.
{"material": "amorphous SiO₂/largely crystalline HfO₂ with an oxide layer of 75% Zr and 25% Nb", "family": "dipole layers between amorphous silica and largely crystalline hafnia", "design": {"dopant": "Nb", "codopant": "Zr", "share": 75}, "added_cations_1e14_per_cm2": {"Nb": 1.81, "Zr": 5.44}, "method": "Learned potentials made this structure. NEP89 quenched the two films, and PET-MAD relaxed them, and then, with every mass set to 25 u, melted the middle of the stack at 5000 K, held it at 3200 K for 4.5 ps, cooled it to 1400 K in 9 ps and then to 100 K, and relaxed it. r²SCAN at 500 eV (PAW, Γ point, dipole correction) then relaxed it for up to 12 steps, towards 0.12 eV/Å. Atoms tagged 0 stayed where the potentials put them, and those tagged 2 moved as one body. The undoped stacks' and crystalline oxides' values were calculated beforehand in the DFT code, with the same PAW files. A threshold shift is the vacuum step of a blank, which is the same stack with a layer of HfO₂, less this stack's.", "check_against_measurements": "This method missed its check: for six elements, differences between mean shifts were 0.32 V off, where 0.25 was allowed and predicting no change gives 0.44. That supports a large change's direction, and not its size. The other quantities are unchecked. No measured shift was compared for Nb. No measured shift was compared for Zr.", "limits": "There is no silicon channel, gate metal or fixed charge, and the layer was put at the interface by hand. The potentials have no explicit long-range electrostatics. PET-MAD's energies favour large dipoles more than r²SCAN's do, so it probably exaggerates differences between layers. The slab's free faces can set its gap. The melt's height is fixed by an assumed volume for each oxide, which the added thickness mostly repeats.", "note": "This is one small glass. Its step scatters from glass to glass by 0.6 to 1.2 V, depending on the layer, so only the mean of many is a prediction. A state's shares are as the DFT code divides it among the atoms, and another division would give other shares.", "zero_of_the_shifts": "The blank only adds HfO₂ to HfO₂, which should shift nothing, yet its vacuum step lies 0.26 ± 0.05 V from that of the stack with no layer, for an unknown cause. So the zero of these shifts is unsure by about that much, and those from the blank were mostly more negative than the measured ones. This layer's mean shift is negative from the blank and positive from the stack with no layer, so the calculation doesn't show which way it moves a threshold.", "threshold_shift_of_all_cells_V": {"mean": -0.087, "standard_error": 0.065, "cells": 128, "mean_from_the_stack_with_no_layer": 0.178}, "r2SCAN": {"vacuum_step_hafnia_less_silica_eV": -1.789, "slab_gap_eV": 3.988, "highest_filled_state_shares": {"Si": 0.0, "O": 0.95, "Hf": 0.03, "Zr": 0.01, "Nb": 0.0}, "lowest_empty_state_shares": {"Si": 0.02, "O": 0.33, "Hf": 0.01, "Zr": 0.07, "Nb": 0.57}, "threshold_shift_V": 0.188, "largest_force_left_eV_per_angstrom": 0.093, "dopants": {"Nb": {"effective_coordination_number": 4.04, "oxygen_bond_angstrom": 1.899, "share_of_its_oxygens_on_Si": 0.38, "share_of_its_oxygens_on_Hf": 0.38}, "Zr": {"effective_coordination_number": 4.93, "oxygen_bond_angstrom": 2.057, "share_of_its_oxygens_on_Si": 0.26, "share_of_its_oxygens_on_Hf": 0.77}}, "Si_O_Si_bridges": 42, "oxygens_on_one_Si": 12, "O_O_bonds": 0}, "structure_from_the_learned_potentials": {"cell_angstrom": [10.5, 10.5, 29.0], "elements": "Si Si Si Si O Si O O O O O O O O Si O Si O O O O Si Si O Si O Si Si O Si O Si O O Si O O Si Si O Si O O O Si O Si O O O O O O O O Si O O O Si O O O O O O Si O O O Si O O O O Hf Hf Hf O O Hf O Hf O Hf O O Hf O O Hf Hf O O Hf Hf O O Hf Hf O O O O Hf O O Hf O Hf O O Hf O O O O O O O Hf O O O O Hf Hf O O O O O Hf Hf O O O O O O O O Hf Hf O O O O O Zr O O O Zr O O Zr O O O Nb O Zr O O O Zr Zr Nb", "tags": "1011010101001010100110011001000000101001000111001101111100101101010111101222222221111221111221211111112211122121212122121112112122111222121222221111111111111111111111111", "positions_angstrom": [[4.786, 9.512, 11.808], [0.029, 0.477, 6.142], [5.065, 3.797, 12.253], [1.273, 1.108, 9.791], [0.359, 4.674, 5.502], [9.143, 2.457, 10.838], [9.82, 3.483, 7.524], [8.428, 1.166, 11.547], [0.684, 6.24, 7.712], [6.231, 10.141, 11.32], [0.181, 1.954, 5.49], [3.672, 9.9, 7.794], [4.571, 5.303, 12.636], [10.15, 7.222, 5.513], [4.428, 4.146, 9.386], [7.643, 7.976, 5.591], [10.222, 6.352, 9.044], [6.54, 6.491, 7.389], [8.519, 3.264, 5.222], [3.834, 10.153, 12.991], [2.594, 7.682, 9.362], [5.299, 6.483, 8.401], [2.772, 0.63, 7.192], [5.432, 1.834, 15.587], [7.832, 10.208, 11.094], [7.267, 3.893, 7.444], [9.726, 9.904, 8.662], [2.302, 6.306, 10.237], [4.418, 3.445, 7.893], [9.18, 8.419, 6.018], [9.658, 9.838, 5.342], [4.358, 3.107, 6.323], [4.987, 6.878, 5.311], [2.139, 1.494, 8.42], [0.773, 3.983, 14.727], [1.559, 10.446, 6.35], [3.887, 9.696, 10.447], [0.732, 6.16, 6.082], [6.57, 6.749, 5.801], [5.144, 7.983, 8.984], [3.713, 6.039, 5.973], [9.44, 8.628, 7.637], [3.912, 6.239, 7.577], [4.807, 3.283, 10.706], [3.759, 8.839, 9.095], [6.771, 5.82, 17.954], [8.556, 4.02, 8.399], [9.779, 0.637, 7.586], [4.346, 2.709, 13.165], [8.146, 7.731, 19.384], [2.232, 6.563, 5.58], [0.013, 2.098, 10.065], [5.574, 5.307, 9.437], [8.485, 8.918, 11.884], [8.209, 3.127, 9.686], [8.976, 7.448, 11.435], [7.074, 5.351, 5.151], [8.817, 5.601, 8.722], [9.331, 3.634, 11.938], [9.993, 3.36, 5.913], [0.769, 5.784, 10.146], [2.113, 1.215, 11.156], [3.708, 4.437, 5.625], [0.608, 10.102, 9.514], [3.584, 1.677, 6.234], [1.537, 3.162, 13.623], [7.146, 3.866, 5.819], [3.074, 4.956, 9.76], [9.683, 7.624, 9.974], [8.368, 10.071, 9.554], [3.921, 6.779, 12.75], [5.812, 2.971, 5.589], [0.587, 2.551, 19.365], [0.826, 6.6, 23.796], [7.83, 6.6, 23.789], [4.329, 10.481, 22.319], [6.078, 2.646, 23.419], [7.829, 10.483, 22.32], [6.079, 4.116, 22.027], [9.581, 6.645, 21.834], [9.578, 2.645, 23.426], [2.14, 8.752, 16.771], [2.465, 1.538, 19.735], [2.936, 3.257, 18.955], [7.656, 9.346, 18.377], [6.08, 6.644, 21.834], [9.579, 4.116, 22.035], [3.349, 6.093, 16.157], [5.757, 8.589, 19.187], [5.856, 3.104, 18.38], [2.669, 9.294, 14.849], [7.829, 5.231, 22.316], [7.825, 3.793, 23.847], [0.481, 7.741, 19.18], [0.829, 5.233, 22.322], [5.259, 3.554, 16.48], [5.3, 5.526, 15.739], [9.683, 4.882, 18.334], [7.147, 6.616, 16.095], [1.068, 9.441, 18.376], [0.805, 0.158, 20.165], [1.986, 0.57, 14.567], [2.575, 1.396, 21.837], [2.578, 9.369, 22.035], [9.505, 1.343, 19.617], [7.862, 2.641, 20.039], [9.123, 6.92, 16.235], [0.827, 10.483, 22.322], [6.08, 1.393, 21.836], [4.171, 9.281, 17.98], [2.575, 6.647, 21.838], [1.355, 5.499, 15.05], [4.329, 5.232, 22.318], [9.647, 4.27, 14.423], [4.33, 6.598, 23.792], [6.979, 8.633, 16.528], [9.578, 9.368, 22.03], [4.33, 3.791, 23.845], [2.605, 0.364, 18.138], [6.08, 9.365, 22.03], [7.824, 4.026, 18.538], [7.738, 0.106, 20.098], [7.775, 5.354, 20.214], [0.828, 1.351, 23.797], [4.371, 5.791, 20.139], [9.674, 6.373, 19.697], [2.578, 2.645, 23.422], [4.435, 9.701, 15.994], [7.827, 9.042, 23.847], [0.826, 9.043, 23.848], [0.981, 5.39, 20.204], [0.541, 3.184, 16.183], [6.135, 6.708, 19.659], [2.577, 7.896, 23.423], [4.329, 9.04, 23.846], [0.829, 3.793, 23.849], [9.59, 10.184, 18.227], [7.829, 1.35, 23.796], [2.81, 8.655, 19.416], [4.328, 1.349, 23.791], [2.579, 4.118, 22.033], [9.578, 1.396, 21.84], [6.079, 7.894, 23.419], [9.578, 7.894, 23.42], [8.068, 0.949, 15.547], [4.339, 0.627, 20.15], [6.685, 3.896, 12.566], [9.8, 6.685, 12.643], [8.913, 2.329, 17.84], [6.13, 1.468, 19.641], [3.313, 4.091, 16.47], [1.965, 5.872, 17.783], [6.112, 0.253, 17.96], [1.32, 3.982, 18.037], [7.667, 6.043, 14.209], [6.346, 9.934, 13.977], [2.708, 1.572, 13.021], [4.928, 7.915, 12.167], [7.816, 6.256, 11.36], [7.437, 3.93, 16.348], [6.257, 0.077, 15.559], [2.604, 6.698, 11.791], [8.902, 2.651, 15.895], [3.506, 7.216, 14.298], [0.895, 8.368, 14.459], [4.164, 7.2, 17.666], [2.59, 6.684, 19.564], [10.289, 6.841, 14.643], [8.198, 4.995, 12.727]]}, "structure_after_r2SCAN": {"cell_angstrom": [10.5, 10.5, 29.0], "elements": "Si Si Si Si O Si O O O O O O O O Si O Si O O O O Si Si O Si O Si Si O Si O Si O O Si O O Si Si O Si O O O Si O Si O O O O O O O O Si O O O Si O O O O O O Si O O O Si O O O O Hf Hf Hf O O Hf O Hf O Hf O O Hf O O Hf Hf O O Hf Hf O O Hf Hf O O O O Hf O O Hf O Hf O O Hf O O O O O O O Hf O O O O Hf Hf O O O O O Hf Hf O O O O O O O O Hf Hf O O O O O Zr O O O Zr O O Zr O O O Nb O Zr O O O Zr Zr Nb", "tags": "1011010101001010100110011001000000101001000111001101111100101101010111101222222221111221111221211111112211122121212122121112112122111222121222221111111111111111111111111", "positions_angstrom": [[4.875, 9.495, 11.67], [0.029, 0.477, 6.142], [5.26, 3.788, 12.177], [1.299, 1.077, 9.788], [0.359, 4.674, 5.502], [9.196, 2.438, 10.81], [9.82, 3.483, 7.524], [8.48, 1.168, 11.55], [0.684, 6.24, 7.712], [6.265, 10.185, 11.178], [0.181, 1.954, 5.49], [3.672, 9.9, 7.794], [4.749, 5.293, 12.537], [10.15, 7.222, 5.513], [4.442, 4.135, 9.376], [7.643, 7.976, 5.591], [10.234, 6.347, 9.036], [6.54, 6.491, 7.389], [8.519, 3.264, 5.222], [4.019, 10.14, 12.907], [2.597, 7.658, 9.351], [5.299, 6.483, 8.401], [2.772, 0.63, 7.192], [5.778, 1.857, 15.487], [7.871, 10.233, 11.066], [7.267, 3.893, 7.444], [9.726, 9.904, 8.662], [2.32, 6.278, 10.224], [4.418, 3.445, 7.893], [9.18, 8.419, 6.018], [9.658, 9.838, 5.342], [4.358, 3.107, 6.323], [4.987, 6.878, 5.311], [2.139, 1.494, 8.42], [1.067, 4.082, 14.521], [1.559, 10.446, 6.35], [3.878, 9.697, 10.398], [0.732, 6.16, 6.082], [6.57, 6.749, 5.801], [5.146, 7.987, 8.966], [3.713, 6.039, 5.973], [9.44, 8.628, 7.637], [3.912, 6.239, 7.577], [4.874, 3.251, 10.663], [3.75, 8.821, 9.062], [7.225, 5.759, 17.722], [8.556, 4.02, 8.399], [9.779, 0.637, 7.586], [4.585, 2.703, 13.131], [8.676, 7.662, 19.025], [2.232, 6.563, 5.58], [0.037, 2.061, 10.017], [5.566, 5.318, 9.448], [8.513, 8.938, 11.844], [8.235, 3.128, 9.694], [9.049, 7.495, 11.38], [7.074, 5.351, 5.151], [8.817, 5.601, 8.722], [9.501, 3.582, 11.904], [9.993, 3.36, 5.913], [0.774, 5.782, 10.156], [2.158, 1.181, 11.139], [3.708, 4.437, 5.625], [0.622, 10.079, 9.504], [3.584, 1.677, 6.234], [1.781, 3.256, 13.379], [7.146, 3.866, 5.819], [3.07, 4.913, 9.75], [9.747, 7.669, 9.92], [8.377, 10.097, 9.531], [4.099, 6.764, 12.621], [5.812, 2.971, 5.589], [1.112, 2.492, 19.034], [1.346, 6.563, 23.535], [8.35, 6.563, 23.528], [4.849, 10.444, 22.057], [6.598, 2.609, 23.158], [8.349, 10.446, 22.059], [6.598, 4.079, 21.765], [10.101, 6.608, 21.572], [10.098, 2.608, 23.164], [2.484, 8.541, 16.532], [2.966, 1.474, 19.458], [3.483, 3.169, 18.663], [8.177, 9.32, 18.127], [6.6, 6.607, 21.572], [10.099, 4.079, 21.773], [3.742, 6.187, 16.014], [6.317, 8.58, 19.034], [6.322, 3.092, 18.222], [3.031, 9.378, 14.712], [8.349, 5.194, 22.054], [8.345, 3.756, 23.585], [1.005, 7.712, 19.03], [1.349, 5.196, 22.06], [5.611, 3.576, 16.366], [5.646, 5.549, 15.63], [10.157, 4.852, 18.063], [7.504, 6.656, 15.92], [1.556, 9.369, 18.132], [1.306, 0.134, 19.914], [2.335, 0.684, 14.574], [3.095, 1.36, 21.575], [3.098, 9.332, 21.774], [10.024, 1.312, 19.34], [8.395, 2.607, 19.796], [9.481, 7.01, 15.92], [1.347, 10.446, 22.06], [6.6, 1.356, 21.574], [4.725, 9.31, 17.895], [3.095, 6.61, 21.576], [1.712, 5.567, 14.845], [4.849, 5.195, 22.056], [9.945, 4.368, 14.257], [4.85, 6.561, 23.53], [7.348, 8.657, 16.32], [10.098, 9.331, 21.768], [4.849, 3.754, 23.583], [3.08, 0.292, 17.861], [6.599, 9.328, 21.768], [8.312, 3.988, 18.29], [8.267, 0.069, 19.839], [8.278, 5.324, 19.958], [1.348, 1.314, 23.535], [4.874, 5.734, 19.906], [10.189, 6.315, 19.439], [3.098, 2.608, 23.16], [4.814, 9.684, 15.883], [8.347, 9.005, 23.585], [1.345, 9.006, 23.586], [1.485, 5.328, 19.959], [0.912, 3.226, 15.938], [6.622, 6.67, 19.414], [3.097, 7.858, 23.162], [4.849, 9.003, 23.584], [1.349, 3.756, 23.588], [10.098, 10.144, 17.966], [8.349, 1.313, 23.534], [3.298, 8.658, 19.218], [4.848, 1.312, 23.529], [3.099, 4.081, 21.771], [10.098, 1.359, 21.578], [6.599, 7.857, 23.158], [10.098, 7.857, 23.158], [8.433, 0.894, 15.34], [4.847, 0.513, 19.856], [6.88, 3.886, 12.421], [9.936, 6.781, 12.566], [9.372, 2.274, 17.577], [6.652, 1.447, 19.411], [3.65, 4.133, 16.256], [2.415, 5.868, 17.607], [6.601, 0.237, 17.745], [1.861, 3.941, 17.741], [7.772, 5.984, 14.068], [6.604, 9.989, 13.782], [2.91, 1.625, 12.94], [5.066, 7.899, 11.976], [7.959, 6.26, 11.285], [7.816, 3.853, 16.135], [6.605, 0.101, 15.378], [2.71, 6.661, 11.767], [9.28, 2.609, 15.642], [3.808, 7.258, 14.169], [1.255, 8.563, 14.158], [4.651, 7.208, 17.569], [3.092, 6.68, 19.355], [10.751, 6.984, 14.422], [8.398, 4.996, 12.636]]}, "run_times": ["melt and quench of 2 cells with the learned potential PET-MAD, 64 runs (169 atoms): 2,537 to 5,374 s each on 4 vCPUs (AMD EPYC, Intel Xeon).", "r²SCAN relaxation, 128 runs (169 atoms): 93 to 1,081 s each on 16 vCPUs (AMD EPYC, Intel Xeon).", "HSE06 single point, 4 runs (169 atoms): 486 to 819 s each on 16 vCPUs (AMD EPYC, Intel Xeon)."]}